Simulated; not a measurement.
{"formula": "V3Zn2N", "space_group": "P4_132", "property": "Seebeck coefficient against doping and temperature", "of": {"carriers": "electrons"}, "method": {"name": "Boltzmann equation at a constant relaxation time, on r²SCAN's bands with spin–orbit coupling", "program": "The DFT code and BoltzTraP2 26.3.1", "known_error": "In our tests on six undoped semimetals at 300 K, it had the wrong sign in four, and missed the measured coefficients by 9 to 177 μV/K. In later tests with the DFT code on ScAs and WSi₂, whose bands overlap by over 1 eV, it had the right signs, and missed their small coefficients by up to 7 μV/K. Our only test on a doped crystal whose bands overlap by over 0.1 eV in r²SCAN was Cu₃SbSe₄, which is really a semiconductor, and there it missed measured coefficients by up to 340 μV/K."}, "notes": ["BoltzTraP2 interpolated the bands from 302 k-points that symmetry leaves distinct, and misses further points near the edges by about 1 meV.", "Each mass is that of one parabolic band with as many electrons and the same conductivity or Seebeck coefficient. Those are of the electrons alone, and count the undoped crystal's own among them.", "While one sign of carrier conducts, the coefficient depends on how the relaxation time changes with energy, and not on its length. The second set of values has scattering in proportion to the density of states, which in doped crystals missed measurements by more, nearly always falling short, and sometimes had the wrong sign. Among undoped semimetals it had the measured sign in CoSi, NbP, NbAs, TaAs and ScAs, but on r²SCAN's bands not in Fe₂VAl.", "Doping only moves the Fermi level in the static crystal's bands, which is crude at 10²¹ per cm³. Phonon drag and polarons are left out, and whether the crystal can be so doped or so heated isn't calculated."], "caution": "Some of these results are doubtful; see the notes after them.", "values": {"net_doping_per_cm3": [1e+18, 1e+19, 1e+20, 1e+21], "seebeck_coefficient_microvolt_per_K": {"300 K": [-37, -37, -39, -40], "600 K": [-20, -20, -22, -35], "900 K": [1, 1, -1, -13]}, "seebeck_coefficient_with_scattering_by_density_of_states_microvolt_per_K": {"300 K": [18, 18, 15, -9], "600 K": [19, 19, 18, 7], "900 K": [19, 19, 19, 16]}, "conductivity_over_relaxation_time_1e18_per_ohm_m_s": {"300 K": [42, 42, 43, 53], "600 K": [49, 49, 49, 54], "900 K": [56, 56, 57, 58]}, "undoped_seebeck_coefficient_microvolt_per_K": {"300 K": -37, "600 K": -20, "900 K": 1}, "undoped_seebeck_coefficient_with_scattering_by_density_of_states_microvolt_per_K": {"300 K": 19, "600 K": 19, "900 K": 19}, "undoped_conductivity_over_relaxation_time_1e18_per_ohm_m_s": {"300 K": 42, "600 K": 49, "900 K": 56}, "undoped_carriers_of_each_sign_per_cm3": {"300 K": 6.5e+20, "600 K": 9.9e+20, "900 K": 1.4e+21}, "fermi_level_above_the_conduction_band_bottom_eV": {"300 K": [0.05, 0.05, 0.05, 0.08], "600 K": [0.04, 0.04, 0.04, 0.07], "900 K": [0.03, 0.03, 0.03, 0.06]}, "conductivity_mass_in_electron_masses": {"300 K": [0.71, 0.71, 0.73, 0.89], "600 K": [1.1, 1.1, 1.1, 1.2], "900 K": [1.5, 1.5, 1.5, 1.6]}, "seebeck_mass_in_electron_masses": {"300 K": [3.6, 3.5, 3.5, 3.2], "600 K": [3.1, 3.1, 3.0, 2.8], "900 K": [2.6, 2.6, 2.6, 2.5]}, "highest_power_factor_over_relaxation_time_1e10_W_per_m_K2_s": {"300 K": 8.6, "600 K": 6.6, "900 K": 0.97}, "doping_at_that_power_factor_per_cm3": {"300 K": 9e+20, "600 K": 1e+21, "900 K": 1e+21}, "seebeck_coefficient_at_that_power_factor_microvolt_per_K": {"300 K": -41, "600 K": -35, "900 K": -13}, "overlap_of_these_bands_eV": 0.16}, "structure": {"cell": {"a": 6.521}, "sites": [["V", "12d", 0.125, 0.2122, 0.4622], ["Zn", "8c", 0.0731, 0.0731, 0.0731], ["N", "4a", 0.375, 0.375, 0.375]], "relaxed_in": "r²SCAN", "starting_structure": "a calculated one from the Materials Project"}, "ground_state": {"method": "r²SCAN", "program": "dft", "energy_above_hull_meV_per_atom": 0, "magnetic_order": "none"}, "notes_on_the_results": {"notes": ["The undoped crystal's own electrons and holes change the coefficient by 10 μV/K or more up to 10²¹ per cm³ at 300 K, up to 10²¹ at 600 K and up to 10²¹ at 900 K, and the second set's often at heavier doping and lower temperature too. Those values, of which some even have their sign reversed, hang on the overlap, and on giving electrons and holes the same relaxation time. r²SCAN can close a real gap. HSE06 gives these bands no gap.", "The bands have an overlap of 0.16 eV, against an overlap of 0.15 eV without spin–orbit coupling. A narrow gap or an overlap can change much with the method, and these results with it.", "Within 0.3 eV of their bottom, the conduction bands have minima at a point near k = (0.37, 0.13, 0.12) (24 valleys), at a point near k = (0.5, 0.15, 0.15) (12 valleys, 0.10 eV higher) and at a point near k = (0.17, 0.17, 0.17) (8 valleys, in one spin–orbit branch, 0.22 eV higher). Here k is in the reciprocal axes of the conventional cell. Valleys with a barrier of under 15 meV between them count as one. Where the coupling parts the spins, a valley that is named for a point may lie beside it.", "If the real crystal has a gap, even HSE06 may leave it too narrow or closed, since the structure was relaxed without one, which can move the bonds that set it.", "The undoped values hang on the overlap, and the coefficient above all on the assumption that electrons and holes have the same relaxation time. At 300 and 600 K the two sets disagree even in its sign, so the bands alone don't settle it.", "The highest power factor is sought among the dopings of 10¹⁷ to 10²¹ per cm³ that give the coefficient the carriers' own sign, and leave the Fermi level within 0.5 eV of the overlap. At 600 and 900 K it is still rising at one of those limits. At 300, 600 and 900 K its coefficient is under 100 μV/K in size, so the carriers' own conduction of heat would leave a poor thermoelectric."]}, "run_times": {"this_property": ["r²SCAN+SOC single point with band energies, 5 runs (24 atoms, 256 k-points): from 46 s (bands at 14 k-points) to 2.3 min (bands at 76 k-points) on 16 vCPUs (AMD EPYC), summing to 8.3 min.", "BoltzTraP2, band interpolation and Boltzmann transport (24 atoms, 54 bands, 302 irreducible k-points): 17 s on 4 vCPUs (AMD EPYC).", "BoltzTraP2, band interpolation and search for valleys (24 atoms, 54 bands, 302 irreducible k-points): 10 s on 4 vCPUs (AMD EPYC).", "Together these used 2.3 vCPU-hours."]}}